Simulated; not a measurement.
{"material": "amorphous SiO₂/largely crystalline HfO₂ with an oxide layer of 75% B and 25% Ag", "family": "dipole layers between amorphous silica and largely crystalline hafnia", "design": {"dopant": "Ag", "codopant": "B", "share": 75}, "added_cations_1e14_per_cm2": {"Ag": 1.81, "B": 5.44}, "method": "Learned potentials made this structure. NEP89 quenched the two films, and PET-MAD relaxed them, and then, with every mass set to 25 u, melted the middle of the stack at 5000 K, held it at 3200 K for 4.5 ps, cooled it to 1400 K in 9 ps and then to 100 K, and relaxed it. r²SCAN at 500 eV (PAW, Γ point, dipole correction) then relaxed it for up to 12 steps, towards 0.12 eV/Å. Atoms tagged 0 stayed where the potentials put them, and those tagged 2 moved as one body. The undoped stacks' and crystalline oxides' values were calculated beforehand in the DFT code, with the same PAW files. A threshold shift is the vacuum step of a blank, which is the same stack with a layer of HfO₂, less this stack's.", "check_against_measurements": "This method missed its check: for six elements, differences between mean shifts were 0.32 V off, where 0.25 was allowed and predicting no change gives 0.44. That supports a large change's direction, and not its size. The other quantities are unchecked. No measured shift was compared for Ag. No measured shift was compared for B.", "limits": "There is no silicon channel, gate metal or fixed charge, and the layer was put at the interface by hand. The potentials have no explicit long-range electrostatics. PET-MAD's energies favour large dipoles more than r²SCAN's do, so it probably exaggerates differences between layers. The slab's free faces can set its gap. The melt's height is fixed by an assumed volume for each oxide, which the added thickness mostly repeats.", "note": "This is one small glass. Its step scatters from glass to glass by 0.6 to 1.2 V, depending on the layer, so only the mean of many is a prediction. A state's shares are as the DFT code divides it among the atoms, and another division would give other shares.", "zero_of_the_shifts": "The blank only adds HfO₂ to HfO₂, which should shift nothing, yet its vacuum step lies 0.26 ± 0.05 V from that of the stack with no layer, for an unknown cause. So the zero of these shifts is unsure by about that much, and those from the blank were mostly more negative than the measured ones.", "threshold_shift_of_all_cells_V": {"mean": -0.613, "standard_error": 0.095, "cells": 127, "mean_from_the_stack_with_no_layer": -0.352}, "r2SCAN": {"vacuum_step_hafnia_less_silica_eV": -0.072, "slab_gap_eV": 3.703, "highest_filled_state_shares": {"Si": 0.0, "O": 0.92, "Hf": 0.06, "Ag": 0.02, "B": 0.0}, "lowest_empty_state_shares": {"Si": 0.18, "O": 0.65, "Hf": 0.03, "Ag": 0.09, "B": 0.06}, "threshold_shift_V": -1.472, "largest_force_left_eV_per_angstrom": 0.109, "dopants": {"Ag": {"effective_coordination_number": 3.48, "oxygen_bond_angstrom": 2.328, "share_of_its_oxygens_on_Si": 0.38, "share_of_its_oxygens_on_Hf": 0.75}, "B": {"effective_coordination_number": 2.78, "oxygen_bond_angstrom": 1.35, "share_of_its_oxygens_on_Si": 0.41, "share_of_its_oxygens_on_Hf": 0.59}}, "Si_O_Si_bridges": 43, "oxygens_on_one_Si": 10, "O_O_bonds": 0}, "structure_from_the_learned_potentials": {"cell_angstrom": [10.5, 10.5, 29.0], "elements": "Si O Si Si Si O O O O Si O O Si O O O O O Si O O Si O O Si Si O Si O Si O O O O Si O O Si O Si O O O Si Si O Si Si Si O Si O O O Si O O O O O O O O Si O O O O O Si O O Hf O Hf O O O O O O Hf O O O Hf Hf O Hf O O Hf Hf Hf O O Hf O Hf O O Hf Hf Hf O Hf O O O Hf O O Hf Hf Hf O O O O O O Hf O O Hf O O O O O O O O O O Hf O O Hf Hf O O O O O O Ag O O O O O Ag O B B B O B B O B", "tags": "000010011100010000011100110110011101101110000110110000111001101111001000221212122212212122222111211121122122221122122121122111222221111112111111111111111111111111", "positions_angstrom": [[8.664, 9.329, 6.46], [10.185, 8.838, 6.399], [7.684, 6.596, 6.313], [7.259, 2.282, 8.739], [7.824, 7.76, 12.01], [2.057, 10.131, 6.381], [5.978, 1.662, 7.946], [3.256, 3.786, 18.31], [3.389, 8.395, 12.266], [2.736, 2.371, 9.341], [9.453, 3.037, 5.467], [3.985, 9.291, 7.857], [4.941, 5.082, 6.487], [9.927, 2.574, 11.082], [10.035, 4.465, 7.716], [1.264, 8.725, 8.445], [8.048, 9.364, 7.98], [1.68, 3.224, 8.513], [7.469, 8.053, 8.78], [4.714, 0.067, 12.64], [3.235, 7.669, 9.712], [3.884, 9.748, 11.5], [6.226, 5.941, 5.97], [8.746, 0.332, 5.85], [5.233, 4.301, 9.359], [0.803, 3.428, 11.268], [8.416, 2.32, 7.624], [9.009, 1.252, 11.019], [4.157, 3.135, 9.566], [5.539, 1.998, 6.4], [4.389, 0.881, 6.129], [10.215, 6.318, 14.203], [0.821, 8.272, 11.031], [7.763, 1.444, 10.015], [3.386, 0.126, 7.171], [2.544, 10.062, 10.597], [2.033, 2.395, 10.82], [2.026, 5.938, 6.334], [0.321, 10.317, 13.029], [5.654, 9.532, 13.526], [6.741, 3.734, 9.297], [6.88, 1.986, 5.477], [7.811, 8.13, 5.712], [4.512, 8.522, 9.158], [0.859, 4.606, 8.63], [9.875, 10.428, 10.586], [10.358, 9.376, 11.741], [1.22, 8.806, 6.824], [8.677, 5.728, 14.19], [3.486, 5.304, 12.687], [9.922, 4.499, 6.087], [8.8, 5.603, 5.691], [1.813, 5.718, 7.935], [5.887, 7.891, 8.639], [9.538, 0.589, 13.733], [0.646, 4.727, 10.228], [6.542, 8.585, 12.568], [4.932, 5.23, 8.09], [3.539, 5.602, 5.868], [1.919, 4.989, 15.744], [1.058, 4.047, 12.71], [0.9, 5.006, 5.57], [4.997, 9.498, 10.354], [1.922, 8.663, 9.908], [9.176, 8.525, 12.405], [7.898, 6.354, 12.844], [4.967, 3.49, 6.176], [1.839, 7.519, 6.081], [9.839, 2.01, 14.415], [8.409, 1.913, 6.053], [7.998, 6.759, 7.928], [3.024, 1.074, 8.414], [6.294, 5.217, 22.008], [7.405, 3.467, 21.717], [4.794, 6.987, 19.334], [10.127, 10.465, 21.52], [5.414, 1.806, 17.755], [7.736, 1.718, 23.531], [0.766, 3.29, 17.804], [4.927, 1.714, 23.483], [10.126, 3.46, 21.515], [3.629, 10.464, 23.106], [2.922, 1.029, 16.566], [2.157, 10.464, 21.714], [7.407, 10.469, 21.718], [1.564, 5.542, 13.955], [1.042, 1.714, 21.996], [5.541, 5.199, 19.926], [1.044, 8.714, 21.999], [2.485, 8.715, 23.529], [2.484, 1.717, 23.522], [8.881, 3.464, 23.104], [1.044, 5.213, 21.998], [9.882, 3.641, 19.355], [8.631, 5.188, 19.855], [7.81, 7.807, 10.365], [6.294, 8.718, 22.006], [4.537, 8.562, 14.282], [9.96, 6.711, 19.394], [0.866, 5.2, 19.811], [4.878, 10.467, 21.523], [7.668, 5.626, 17.566], [2.045, 8.559, 18.342], [8.881, 10.467, 23.106], [7.738, 5.216, 23.533], [4.957, 0.142, 19.201], [10.179, 1.715, 23.476], [4.928, 5.216, 23.482], [2.156, 6.964, 21.715], [6.291, 1.718, 22.007], [8.194, 7.488, 18.566], [0.75, 1.849, 19.924], [3.63, 6.964, 23.107], [3.627, 3.464, 23.106], [2.151, 1.899, 18.18], [10.124, 6.963, 21.516], [4.928, 8.714, 23.479], [5.9, 6.599, 17.728], [2.484, 5.214, 23.528], [0.705, 7.14, 17.732], [6.227, 1.657, 19.957], [8.884, 6.965, 23.107], [7.738, 8.721, 23.533], [7.603, 0.101, 16.71], [1.688, 5.149, 17.697], [6.815, 3.892, 18.049], [4.876, 6.965, 21.523], [10.179, 5.213, 23.472], [4.876, 3.465, 21.524], [2.156, 3.466, 21.711], [10.18, 8.71, 23.475], [8.085, 2.802, 15.821], [0.538, 8.646, 19.859], [6.307, 8.649, 19.659], [3.682, 8.878, 19.504], [10.078, 0.182, 19.45], [8.919, 1.885, 18.808], [7.406, 6.968, 21.723], [5.039, 3.304, 19.233], [7.357, 1.963, 17.476], [9.73, 5.189, 17.749], [8.36, 9.716, 19.197], [3.562, 1.48, 19.558], [3.062, 6.603, 18.412], [5.075, 5.253, 10.73], [4.598, 9.966, 17.286], [0.185, 8.233, 15.614], [8.47, 0.902, 12.517], [1.08, 10.494, 18.178], [2.463, 7.336, 14.152], [6.5, 10.264, 14.654], [8.836, 4.117, 13.982], [4.982, 7.806, 16.288], [7.907, 6.027, 15.587], [8.9, 2.995, 14.767], [3.416, 8.076, 13.598], [3.387, 10.256, 16.688], [8.882, 10.043, 14.802], [4.242, 5.274, 11.721], [7.65, 10.283, 15.429], [2.572, 9.139, 16.47], [7.608, 8.622, 19.111]]}, "structure_after_r2SCAN": {"cell_angstrom": [10.5, 10.5, 29.0], "elements": "Si O Si Si Si O O O O Si O O Si O O O O O Si O O Si O O Si Si O Si O Si O O O O Si O O Si O Si O O O Si Si O Si Si Si O Si O O O Si O O O O O O O O Si O O O O O Si O O Hf O Hf O O O O O O Hf O O O Hf Hf O Hf O O Hf Hf Hf O O Hf O Hf O O Hf Hf Hf O Hf O O O Hf O O Hf Hf Hf O O O O O O Hf O O Hf O O O O O O O O O O Hf O O Hf Hf O O O O O O Ag O O O O O Ag O B B B O B B O B", "tags": "000010011100010000011100110110011101101110000110110000111001101111001000221212122212212122222111211121122122221122122121122111222221111112111111111111111111111111", "positions_angstrom": [[8.664, 9.329, 6.46], [10.185, 8.838, 6.399], [7.684, 6.596, 6.313], [7.259, 2.282, 8.739], [7.809, 7.782, 12.012], [2.057, 10.131, 6.381], [5.978, 1.662, 7.946], [3.354, 3.968, 18.133], [3.433, 8.431, 12.223], [2.736, 2.372, 9.343], [9.453, 3.037, 5.467], [3.985, 9.291, 7.857], [4.941, 5.082, 6.487], [9.926, 2.583, 11.004], [10.035, 4.465, 7.716], [1.264, 8.725, 8.445], [8.048, 9.364, 7.98], [1.68, 3.224, 8.513], [7.469, 8.053, 8.78], [4.71, 0.139, 12.583], [3.231, 7.678, 9.712], [3.89, 9.794, 11.466], [6.226, 5.941, 5.97], [8.746, 0.332, 5.85], [5.242, 4.301, 9.357], [0.797, 3.426, 11.255], [8.416, 2.32, 7.624], [9.004, 1.266, 11.006], [4.16, 3.141, 9.552], [5.539, 1.998, 6.4], [4.389, 0.881, 6.129], [10.217, 6.333, 14.119], [0.814, 8.302, 11.035], [7.744, 1.438, 10.01], [3.386, 0.126, 7.171], [2.54, 10.088, 10.573], [2.037, 2.4, 10.815], [2.026, 5.938, 6.334], [0.304, 10.349, 13.017], [5.648, 9.61, 13.477], [6.75, 3.739, 9.273], [6.88, 1.986, 5.477], [7.811, 8.13, 5.712], [4.512, 8.522, 9.158], [0.859, 4.606, 8.63], [9.856, 10.435, 10.571], [10.339, 9.402, 11.744], [1.22, 8.806, 6.824], [8.674, 5.759, 14.185], [3.451, 5.324, 12.593], [9.922, 4.499, 6.087], [8.8, 5.603, 5.691], [1.813, 5.718, 7.935], [5.887, 7.891, 8.639], [9.546, 0.66, 13.729], [0.653, 4.736, 10.221], [6.525, 8.631, 12.534], [4.932, 5.23, 8.09], [3.539, 5.602, 5.868], [1.988, 5.032, 15.622], [1.04, 4.029, 12.694], [0.9, 5.006, 5.57], [4.997, 9.536, 10.316], [1.92, 8.679, 9.916], [9.154, 8.56, 12.407], [7.874, 6.382, 12.838], [4.967, 3.49, 6.176], [1.839, 7.519, 6.081], [9.898, 2.095, 14.34], [8.409, 1.913, 6.053], [7.998, 6.759, 7.928], [3.024, 1.074, 8.414], [6.406, 5.39, 21.838], [7.518, 3.64, 21.547], [4.892, 7.168, 19.198], [10.239, 10.637, 21.35], [5.343, 1.788, 17.614], [7.848, 1.89, 23.361], [0.861, 3.474, 17.665], [5.039, 1.887, 23.313], [10.238, 3.632, 21.346], [3.742, 10.637, 22.936], [2.662, 1.311, 16.177], [2.269, 10.636, 21.544], [7.519, 10.642, 21.548], [1.562, 5.573, 13.872], [1.154, 1.887, 21.827], [5.656, 5.361, 19.74], [1.156, 8.887, 21.829], [2.597, 8.888, 23.359], [2.597, 1.89, 23.353], [8.994, 3.637, 22.934], [1.156, 5.386, 21.828], [9.986, 3.796, 19.194], [8.664, 5.329, 19.615], [7.808, 7.813, 10.36], [6.407, 8.891, 21.836], [4.531, 8.656, 14.252], [10.095, 6.92, 19.206], [0.958, 5.378, 19.657], [4.99, 10.64, 21.353], [7.711, 5.73, 17.594], [2.223, 8.78, 18.14], [8.993, 10.639, 22.936], [7.85, 5.388, 23.364], [4.87, 0.301, 19.143], [10.291, 1.888, 23.306], [5.04, 5.388, 23.312], [2.268, 7.137, 21.546], [6.403, 1.89, 21.837], [8.283, 7.645, 18.457], [0.85, 2.048, 19.754], [3.742, 7.136, 22.938], [3.74, 3.637, 22.936], [2.248, 2.111, 17.992], [10.236, 7.136, 21.346], [5.04, 8.887, 23.309], [5.996, 6.809, 17.579], [2.597, 5.387, 23.358], [0.856, 7.318, 17.594], [6.32, 1.796, 19.747], [8.996, 7.137, 22.937], [7.85, 8.893, 23.363], [7.453, 0.078, 16.717], [1.767, 5.356, 17.553], [6.796, 3.946, 17.885], [4.989, 7.137, 21.353], [10.292, 5.385, 23.303], [4.989, 3.637, 21.354], [2.269, 3.639, 21.541], [10.292, 8.882, 23.305], [8.087, 2.693, 15.758], [0.706, 8.809, 19.677], [6.401, 8.843, 19.481], [3.766, 8.976, 19.512], [10.2, 0.361, 19.299], [9.011, 2.036, 18.664], [7.518, 7.141, 21.553], [5.078, 3.464, 19.101], [7.322, 1.989, 17.477], [9.851, 5.379, 17.603], [8.504, 9.863, 19.076], [3.592, 1.733, 19.505], [3.212, 6.81, 18.172], [5.126, 5.264, 10.716], [3.868, 10.117, 17.369], [0.269, 8.36, 15.323], [8.473, 0.951, 12.506], [1.233, 10.697, 18.079], [2.503, 7.343, 14.072], [6.489, 10.363, 14.581], [8.779, 4.146, 13.978], [5.039, 8.174, 16.315], [7.952, 6.089, 15.584], [8.898, 3.006, 14.734], [3.439, 8.118, 13.56], [2.904, 10.503, 16.378], [8.852, 10.184, 14.827], [4.267, 5.288, 11.678], [7.598, 10.369, 15.418], [2.194, 9.368, 16.056], [7.713, 8.799, 18.964]]}, "run_times": ["melt and quench of 2 cells with the learned potential PET-MAD, 64 runs (162 atoms): 2,825 to 5,617 s each on 4 vCPUs (AMD EPYC, Intel Xeon).", "r²SCAN relaxation, 127 runs (162 atoms): 125 to 1,172 s each on 16 vCPUs (AMD EPYC, Intel Xeon).", "HSE06 single point, 4 runs (162 atoms): 470 to 717 s each on 16 vCPUs (AMD EPYC, Intel Xeon)."]}